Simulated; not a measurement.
{"series": "Mo(CO)2(NO)*, on the clean faces of conductors", "what_changes": "the face", "about": "These values are gathered from the members' own records, and the series may have further members that aren't given here. A pair of members is compared in the methods that have both. The methods disagree on it if two put it in opposite orders, each by more than any stated margin, and it's otherwise too close to tell if one is within that margin. Signs are counted likewise. A percentage is null where the mean size is within the margin. Agreement between methods doesn't show that they're right.", "quantities": [{"quantity": "the energy of Mo(solid) + 2 CH4(g) + 3 H2O(g) + NH3(g) → Mo(CO)2(NO)* + 8.5 H2(g), in eV", "methods_and_checks": ["Plane-wave PAW DFT. rev-vdW-DF2 made the structures and vibrations, from starts that learned potentials proposed, and r²SCAN+rVV10, optB88-vdW and RPBE are single points on those structures. optB88-vdW is close kin to rev-vdW-DF2, so their agreement shows little, and RPBE has no dispersion, so it binds large fragments too weakly. A star marks what is adsorbed. Each fragment is alone in its cell on a clean face, where a film that grows is crowded and rough. Energies are electronic, with no zero-point energy unless they say so. Against 9 binding energies of H, O and small molecules on Ru, Rh and Ir, derived from measurements, the mean absolute error was 0.33 eV (29% of the mean size) in rev-vdW-DF2, 0.49 (43%) in r²SCAN+rVV10, 0.33 (29%) in optB88-vdW and 0.29 (25%) in RPBE. In rev-vdW-DF2, all of them were too strong. RPBE's error is mostly that of NH₃ and two alkanes, which it binds too weakly or not at all. In rev-vdW-DF2, 7 differences between them of over 0.2 eV (0.61 on average) were 25% off, and 100% had the right sign. So rev-vdW-DF2 missed our pass mark (0.2 eV and 25%, with differences under 50% off and 85% right in sign). Trends between faces are barely tested. No measured case had a halogen, a precursor or a large ligand, or was on Mo or a compound. In all 26 whole reactions that were checked against tabulated enthalpies (of metal halides, carbonyls and RuO₄), all four methods put the way from the gaseous precursor to the film too far uphill, by a mean 1.6 to 1.9 eV a molecule (47% to 57% of the mean size). Their spread doesn't show this error, and how it's shared among the steps is unknown."], "members": [{"member": "Mo(110)", "note": "In DFT 2 of its 5 starts didn't stay whole, and the lowest of those became MoN(CO)2* + O*, so this minimum may be a high and short-lived one, whose energy is no guide to how strongly the face binds it.", "rev-vdW-DF2": 2.33, "r²SCAN+rVV10": 2.76, "optB88-vdW": 2.14, "RPBE": 4.14}, {"member": "Mo(111)", "rev-vdW-DF2": 2.5, "r²SCAN+rVV10": 2.83, "optB88-vdW": 2.3, "RPBE": 4.29}, {"member": "Mo(321)", "note": "In DFT 1 of its 4 starts didn't stay whole, and the lowest of those became MoN(CO)2* + O*, so this minimum may be a high and short-lived one, whose energy is no guide to how strongly the face binds it.", "rev-vdW-DF2": 1.61, "r²SCAN+rVV10": 1.89, "optB88-vdW": 1.55, "RPBE": 3.72}], "agreement": {"margin": 0.05, "all methods but RPBE": {"on_each_member's_sign": {"agree": 3, "disagree": 0}, "on_each_pair's_order": {"agree": 3, "disagree": 0}}, "all methods": {"on_each_member's_sign": {"agree": 3, "disagree": 0}, "on_each_pair's_order": {"agree": 3, "disagree": 0}}, "r²SCAN+rVV10 against rev-vdW-DF2": {"on_each_member's_sign": {"agree": 3, "disagree": 0}, "on_each_pair's_order": {"agree": 3, "disagree": 0}, "mean_difference": 0.347, "mean_absolute_difference_as_percent_of_the_mean_size": 16.1, "mean_absolute_difference_in_changes_between_members_as_percent_of_their_mean_size": 16.9}, "optB88-vdW against rev-vdW-DF2": {"on_each_member's_sign": {"agree": 3, "disagree": 0}, "on_each_pair's_order": {"agree": 3, "disagree": 0}, "mean_difference": -0.15, "mean_absolute_difference_as_percent_of_the_mean_size": 7.0, "mean_absolute_difference_in_changes_between_members_as_percent_of_their_mean_size": 15.7}, "RPBE against rev-vdW-DF2": {"on_each_member's_sign": {"agree": 3, "disagree": 0}, "on_each_pair's_order": {"agree": 3, "disagree": 0}, "mean_difference": 1.9, "mean_absolute_difference_as_percent_of_the_mean_size": 88.7, "mean_absolute_difference_in_changes_between_members_as_percent_of_their_mean_size": 36.0}}}]}